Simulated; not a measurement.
{"material": "amorphous Zn₅₆In₄₄ oxide", "nominal_atomic_percent": {"In": 19.82, "O": 54.95, "Zn": 25.23}, "how_its_cells_were_made": "The learned potential PET-MAD-S 1.6 cooled 6 melts of about 101 atoms (starting temperature 2900 to 3400 K) at 63 to 75 K/ps, with its pressure corrected to DFT's, to 45% of their starting temperature, and then to 300 K in a few ps. VASP, in r²SCAN+rVV10 without spin, then relaxed each glass's atoms and volume at 0 K. Springs kept the hot anions from pairing. So fast a quench leaves more disorder than a real glass has, and the composition may really crystallise or unmix.", "cell": "Number 4 of 6. One cell's values scatter about the glass's.", "atoms_in_the_cell": {"In": 20, "O": 56, "Zn": 26}, "structure": {"method": "A learned potential's quench, last relaxed in r²SCAN+rVV10 by our DFT code.", "cubic_cell_side_angstrom": 10.977, "positions_angstrom": {"In": [[5.27, 1.24, 8.68], [9.06, 3.64, 5.06], [10.07, 10.13, 9.82], [1.87, 0.22, 7.38], [5.28, 3.37, 5.2], [1.89, 3.72, 5.09], [7.76, 1.27, 10.54], [0.03, 5.45, 7.12], [9.56, 6.6, 3.91], [10.13, 10.67, 4.77], [7.28, 9.27, 7.46], [2.45, 2.2, 10.61], [3.77, 7.04, 0.15], [3.18, 6.51, 3.75], [9.18, 8.74, 1.61], [5.31, 0.79, 2.01], [7.78, 1.18, 6.55], [5.43, 3.78, 10.92], [10.54, 2.32, 7.79], [4.8, 0.21, 5.25]], "O": [[4.02, 2.85, 9.41], [8.24, 10.27, 5.88], [6.27, 8.33, 9.08], [1.77, 5.87, 5.23], [4.37, 7.13, 7.31], [5.56, 8.05, 0.96], [0.98, 3.57, 0.27], [8.59, 2.97, 7.16], [10.72, 7.5, 2.57], [8.68, 3.44, 10.9], [5.74, 1.72, 6.48], [10.25, 4.42, 8.78], [9.49, 4.37, 3.07], [4.75, 1.88, 3.8], [4.3, 4.69, 3.72], [9.76, 1.21, 9.54], [3.64, 10.95, 8.5], [10.95, 9.34, 0.57], [8.54, 7.22, 0.26], [0.73, 9.75, 8.51], [5.94, 10.25, 3.68], [7.16, 1.8, 1.6], [10.83, 0.53, 6.6], [1.73, 3.3, 3.15], [0.93, 7.35, 7.34], [10.35, 8.51, 5.27], [0.71, 10.68, 3.43], [6.48, 4.88, 1.62], [3.33, 8.66, 9.91], [5.15, 7.28, 3.85], [8.8, 10.12, 3.12], [7.17, 0.27, 8.45], [8.73, 1.66, 4.57], [1.87, 5.0, 8.18], [3.69, 10.29, 2.15], [2.86, 8.45, 4.7], [9.11, 8.69, 8.5], [5.37, 0.11, 10.87], [4.16, 2.53, 1.06], [4.81, 5.6, 10.16], [1.45, 6.73, 10.47], [8.23, 10.2, 0.09], [2.72, 7.15, 1.89], [5.29, 9.67, 6.61], [9.41, 5.69, 5.75], [1.52, 2.04, 8.48], [2.76, 0.32, 5.49], [10.23, 1.62, 1.69], [3.54, 3.66, 6.26], [7.44, 5.73, 8.35], [0.09, 3.54, 6.03], [7.12, 7.76, 5.92], [1.83, 0.39, 0.18], [6.97, 4.6, 5.02], [6.61, 2.75, 9.53], [7.83, 7.39, 3.05]], "Zn": [[4.93, 8.83, 2.65], [0.57, 0.07, 1.59], [4.38, 9.1, 8.29], [5.61, 6.44, 8.63], [5.11, 7.96, 5.66], [3.58, 3.19, 2.71], [10.37, 2.52, 10.87], [0.07, 3.3, 2.3], [2.48, 10.2, 3.79], [8.59, 1.02, 2.67], [6.42, 9.4, 10.73], [2.74, 6.28, 7.07], [8.22, 7.2, 9.42], [8.24, 4.02, 9.02], [7.47, 9.09, 4.3], [0.94, 7.58, 1.15], [0.82, 5.01, 9.93], [1.17, 7.95, 5.27], [8.12, 3.8, 1.71], [7.54, 5.98, 6.4], [6.16, 5.65, 3.48], [2.89, 3.41, 8.01], [3.43, 10.3, 0.05], [6.99, 6.73, 1.23], [1.54, 8.14, 9.17], [10.48, 8.82, 7.16]]}}, "density": {"method": "The volume that VASP's r²SCAN+rVV10 gave after the learned potential's quench.", "known_error": "It was 4% from the measured density (root mean square) in 45 oxide glasses and dense films.", "g_per_cm3": 6.14}, "thermal_conductivity": {"method": "Calculated by the harmonic theory of Allen and Feldman, in r²SCAN+rVV10 without spin, by our plane-wave PAW DFT code. That relaxed the cell's atoms again at its volume, to 0.003 eV/Å, and found its force constants by perturbation theory, at 500 eV and Γ. They were interpolated to 4×4×4 wavevectors, with the long-ranged forces of the Born charges. A mode's diffusivity sums its couplings to the others by the heat flux, and we gave that sum's delta function a Gaussian's standard deviation of 0.9 meV, which is four spacings of the lower half of the modes. The modes have Bose–Einstein statistics, and the structure is frozen at every temperature. Anharmonicity, the long free paths of sound waves, any electrons' heat and a film's interfaces are left out.", "known_error": "It usually reads low, and it failed its check on films. For about 55 bulk oxide glasses at room temperature, it gave a median 0.8 of the measured value, and 0.65 to 1.1 for eight in ten. About a quarter of those were measured as diffusivities, which we multiplied by our own heat capacities. For 19 oxide and nitride films the median was 0.8 too, but that range was 0.5 to 1.6, and it predicted the changes between one laboratory's films no better than assuming none. In–Zn and In–Ga–Zn oxides read 0.45 to 0.75, and no oxide of Hf or Zr could be checked. Other temperatures are nearly unchecked, and the cold values can be much lower still, as Si₃N₄'s was at 100 K.", "at_300_k_w_per_m_k": 0.739, "along_x_y_and_z_at_300_k_w_per_m_k": [0.761, 0.707, 0.75], "by_temperature_w_per_m_k": {"100 K": 0.448, "150 K": 0.569, "200 K": 0.649, "250 K": 0.703, "300 K": 0.739, "400 K": 0.782, "500 K": 0.805, "600 K": 0.818}}, "dielectric_response": {"method": "Perturbation theory in r²SCAN+rVV10 by our DFT code, on a shifted 2×2×2 mesh, with the ions' part from the harmonic modes at Γ. One soft mode can dominate that part in a cell.", "known_error": "These weren't themselves checked against measurements. In 356 oxide cells both constants were a median 2% above those of a method in VASP, whose static constant erred by about 25% against measured oxides. That one was 1.6 to 1.8 times too high for five of nine films with much La or Zr, and only 0.4 to 0.6 of the four highest measured constants, those of Nb₂O₅, SrTa₂O₆, LaLuO₃ and a bismuth borate.", "electronic_dielectric_constant": 4.48, "static_dielectric_constant": 16.4, "mean_born_charges_e": {"In": 3.17, "O": -2.11, "Zn": 2.11}}, "run_times": ["r²SCAN+rVV10 relaxation, perturbation theory with a field and Allen–Feldman sums in our DFT code (102 atoms): 735 s on 16 vCPUs (AMD EPYC)."]}